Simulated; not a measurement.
{"formula": "RbMgScBr6", "space_group": "P-31c", "property": "relaxed structure and formation energy", "method": {"name": "r²SCAN+rVV10", "program": "dft"}, "notes": ["A learned potential took the relaxation's first steps, and DFT finished it. No distortion of lower symmetry was looked for, except any that an order of spins or orbitals brings, so the crystal may be unstable against one.", "The hull is built from a list of measured and predicted phases of these elements, in the same method. Most of those were relaxed by a learned potential and then loosely by DFT, which in a few left the potential's cell as it was.", "In our tests the cohesive energies of 22 transition metals missed by 0.4 eV per atom on average, and a compound carries its elements' errors in proportion.", "The formation energy is relative to bcc Rb, hcp Mg, hcp Sc (ferromagnetic in r²SCAN+rVV10, unlike the real metal; the moments lower that metal by about 40 meV per Sc atom) and solid Br₂.", "Our list of phases has no other structure of this formula, so none was compared.", "The gap of a halide in r²SCAN+rVV10 is typically 25 to 35% too narrow, by our tests."], "structure": {"cell": {"a": 6.862, "c": 14.996}, "sites": [["Rb", "2b", 0, 0, 0], ["Mg", "2c", "1/3", "2/3", 0.25], ["Sc", "2d", "2/3", "1/3", 0.25], ["Br", "12i", 0.0017, 0.3703, 0.6479]], "relaxed_in": "r²SCAN+rVV10", "before_relaxation": {"source": "a calculated one from the Alexandria database", "space_group": "P-31c", "cell": {"a": 6.973, "c": 15.533}, "sites": [["Rb", "2b", 0, 0, 0], ["Mg", "2c", "1/3", "2/3", 0.25], ["Sc", "2d", "2/3", "1/3", 0.25], ["Br", "12i", 0.0027, 0.3747, 0.6505]]}}, "values": {"formation_energy_eV_per_atom": -1.878, "energy_above_hull_meV_per_atom": 28, "cohesive_energy_eV_per_atom": 3.63, "band_gap_eV": 3.76, "gap_is_direct": true, "least_direct_gap_eV": 3.76, "density_g_per_cm3": 3.44, "volume_Å3_per_atom": 33.97, "magnetic_order": "none", "dimensions_of_bonding": 3, "is_polar": false, "nearest_neighbours_Å": {"Sc–Br": 2.65, "Mg–Br": 2.67, "Rb–Br": 3.37}, "neighbours": {"Rb": "6 Br at 3.37 Å [RbBr₆ octahedron, angles 81 to 99°]", "Mg": "6 Br at 2.67 Å [MgBr₆ octahedron, angles 83 to 97°]", "Sc": "6 Br at 2.65 Å [ScBr₆ octahedron, angles 84 to 97°]", "Br": "1 Sc at 2.65 Å, 1 Mg at 2.67 Å and 1 Rb at 3.37 Å"}, "shortest_distances_of_other_pairs_Å": {"Mg–Sc": 3.96}, "lowest_mixture_of_other_formulas": [{"formula": "Rb3Sc2Br9", "space_group": "P6_3/mmc", "share_of_atoms": 0.518, "formation_energy_eV_per_atom": -2.017, "structure_is_from": "the Materials Project"}, {"formula": "MgBr2", "space_group": "P-3m1", "share_of_atoms": 0.333, "formation_energy_eV_per_atom": -1.71, "structure_is_from": "the Materials Project"}, {"formula": "ScBr3", "space_group": "R-3", "share_of_atoms": 0.148, "formation_energy_eV_per_atom": -1.954, "structure_is_by_analogy": true}], "energy_above_that_mixture_meV_per_atom": 28}, "notes_on_the_results": {"notes": ["Through its 6 Br, Mg shares edges with 3 Sc. Through its 6 Br, Sc shares edges with 3 Mg. That count leaves out Rb.", "No moments survive from a start with parallel spins.", "The band gap is direct, at Γ. The valence bands are as high at M, to within 0.01 eV."], "on_the_method": {"known_error": "On compounds with a large volume per atom in our tests, it missed measured formation enthalpies by 0.06 eV per atom and volumes by 1.7% on average. Its competing phases and elements may have used any of our builds. Put on one zero, their energies agreed within 0.13 meV per atom in nine of ten, but about one magnetic run in fifty ended in another state."}}, "run_times": {"relaxation_and_ground_state": ["The learned potential PET-MAD, first guess at the structure, which DFT may not use (18 atoms): 17 s on 4 vCPUs (AMD EPYC).", "r²SCAN+rVV10 single point, 2 runs (18 atoms): 6 s (75 k-points) and 7 s (32 k-points, spin-polarised) on 16 vCPUs (AMD EPYC).", "r²SCAN+rVV10 relaxation (18 atoms, 32 k-points, 7 steps): 14 s on 16 vCPUs (AMD EPYC).", "r²SCAN+rVV10 single point with band energies, 2 runs (18 atoms, 32 k-points): 7 s (bands at 9 k-points) and 9 s (bands at 28 k-points) on 16 vCPUs (AMD EPYC).", "Together these used 13 vCPU-minutes."]}}